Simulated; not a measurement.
{"formula": "Ti4Ta4Mo3", "space_group": "C2/m", "property": "optical response and colour of a metal", "method": {"name": "r²SCAN", "program": "dft", "known_error": "In our tests on 21 metals, its reflectance near 633 nm missed the measured one by 4 percentage points in the median, but by 19 to 28 in copper, TiN and AuAl₂, and in an earlier test by 38 in VN."}, "notes": ["The spectrum is that of independent particles, without local fields or spin–orbit coupling. The free electrons' damping isn't calculated, but taken as 0.1 eV. The transitions between bands are smeared by 0.1 eV, and their lifetimes, which would smooth peaks and dips, are left out.", "A reflectance is a flat surface's at normal incidence, and the colour is that of its mirror reflection in daylight. They and ε are means over polarisations. The film is free-standing and has that mean ε, and the sunlight is AM1.5G. The sphere is far smaller than the wavelength, and a value for a range is a mean over photon energy.", "The lowest plasmon is taken as the first energy at which ε₁ rises through zero with an ε₂ under 2, or under 5 if that zero is sharp. The strongest peak of energy loss can lie far higher. Over 8 eV ε₁ often grazes zero, so the plasmon can be many eV wide, and another zero could have counted. Its energy hasn't been tested against measurement."], "values": {"unscreened_plasma_energy_of_free_electrons_eV": 3.48, "least_unscreened_plasma_energy_over_polarisations_eV": 2.58, "polarisation_of_plasmon_and_onset": "in the direction in which the crystal conducts best", "lowest_plasmon_eV": 10.05, "interband_onset_eV": null, "reflectance_percent": {"450 nm": 53, "550 nm": 55, "633 nm": 58, "650 nm": 58}, "permittivity_at_633_nm": {"ε1": -1.9, "ε2": 24}, "interband_ε2": {"0.5 eV": 120, "0.75 eV": 69, "1 eV": 50, "1.25 eV": 40, "1.5 eV": 32, "2 eV": 23, "3 eV": 20, "5 eV": 15}, "plasmonic_quality_−ε1/ε2_at_633_nm": 0.08, "colour_CIELAB": {"L*": 79, "a*": 1, "b*": 3, "C*": 3}, "sunlight_absorbed_by_an_opaque_piece_percent": 37, "daylight_through_a_10_nm_film_percent": 20, "width_of_hyperbolic_range_eV": 0.0, "absorption_of_a_small_sphere_in_water_um2_per_um3": {"400 to 700 nm": 12, "700 to 1350 nm": 4.1}, "mean_interband_ε2_from_800_to_2500_nm": 56}, "structure": {"cell": {"a": 28.868, "b": 4.523, "c": 2.86, "beta": 95.34}, "sites": [["Ti", "4i", 0.091, 0, 0.7942], ["Ti", "4i", 0.275, 0, 0.0564], ["Ta", "4i", 0.1811, 0, 0.4527], ["Ta", "4i", 0.4541, 0, 0.6609], ["Mo", "2a", 0, 0, 0], ["Mo", "4i", 0.3645, 0, 0.8672]], "relaxed_in": "r²SCAN", "starting_structure": "a calculated one from the Alexandria database"}, "ground_state": {"method": "r²SCAN", "program": "dft", "energy_above_hull_meV_per_atom": 56, "magnetic_order": "none"}, "notes_on_the_results": {"notes": ["The free electrons' plasma energy is 3.48 eV (4.3 along c, 3.4 along b and 2.6 perpendicular to the bc plane). The plasmon is given for light polarised in the direction in which the crystal conducts best. That polarisation's ε₁ first rises through zero at 2.10 eV, but with an ε₂ of 21 that is too damped to count as a plasmon. The lowest zero that is sharp, or has little loss, is the plasmon at 10.05 eV.", "For light polarised in the direction in which the crystal conducts best, the ε₂ of the transitions between bands is already over 1 at 0.3 eV, the lowest energy that is looked at, so no onset is given. A clear window, in which it stays under 1 just above the plasmon, is looked for only where the plasmon lies under 5 eV.", "At 633 nm, depending on the polarisation, the reflectance runs from 56 to 60%, a contrast of 4 points.", "The absorption of a small sphere of it in water has no strong, clear peak between 0.5 and 5 eV, but rises to 34 μm² per μm³ by 5 eV. The sphere's plasmon needs ε₁ near −3.5 and a small ε₂.", "From 2.09 eV to 2.59 eV, ε₁ is negative for one polarisation and positive for another, and that is the widest of several such stretches. But to count as hyperbolic it has to be larger in size than ε₂ in both, and no such range is 0.05 eV wide. Within that stretch it comes nearest at 2.32 eV, where ε is −1.5 + 22i nearly perpendicular to the bc plane and 1.5 + 22i along b."]}, "run_times": {"this_property": ["r²SCAN single point with independent-particle optics (11 atoms, 336 k-points, 168-point k-mesh for the optics, 184 bands, k·p interpolation between the k-points): 57 s on 16 vCPUs (AMD EPYC)."]}}